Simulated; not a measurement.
{"formula": "Rh6Sn3B2Bi2", "space_group": "P-62m", "property": "orbital make-up of the electronic states", "method": {"name": "r²SCAN, with Löwdin's projections of the states", "program": "our DFT code", "known_error": "In our tests on 61 crystals, our DFT code and VASP agreed within 0.05 eV on a centre and 1 point on a share nine times in ten, but another choice of orbitals often changes a share by 10 to 60% of itself, and typically moves a centre by 0.1 eV, or by 0.3 for an early metal's d and 0.7 for a metal's p."}, "notes": ["Our DFT code projects the states on free atoms' orbitals, made orthogonal by Löwdin's method, and our own script averages over energy, so counts and shares are approximate.", "A shell's centre is the mean energy of the middle 80% of its filled states, over all its element's atoms, and its marks are the means around their 10% and 90% points. Its count includes its share of the bonds, so a formally empty shell has one too.", "Densities of states are of both spins, and are converged to about 5%, except beside narrow peaks and in dips. Those at the Fermi level are averaged over about 0.1 eV, so beside a steep edge they take in its tail.", "The rest of the states lies in shells that aren't named, such as most elements' outer s, or in no orbital, as between the atoms. Most metals' empty p shells aren't projected on, so their neighbours' counts and shares take in part of that weight.", "These states are calculated without spin–orbit coupling, which would split Bi 6p and Sn 5p."], "values": {"filled_shells": {"Rh 4d": {"electrons_per_atom": 8.3, "centre_eV": -3.13, "lower_mark_eV": -5.9, "upper_mark_eV": -1.3}, "Sn 5s": {"electrons_per_atom": 1.4, "centre_eV": -8.09, "lower_mark_eV": -10.4, "upper_mark_eV": -3.3}, "Sn 5p": {"electrons_per_atom": 2.4, "centre_eV": -4.14, "lower_mark_eV": null, "upper_mark_eV": -1.4}, "B 2p": {"electrons_per_atom": 2.3, "centre_eV": -4.9, "lower_mark_eV": -8.0, "upper_mark_eV": -1.8}, "Bi 6s": {"electrons_per_atom": 1.8, "centre_eV": -11.27, "lower_mark_eV": -12.6, "upper_mark_eV": -4.9}, "Bi 6p": {"electrons_per_atom": 3.0, "centre_eV": -3.69, "lower_mark_eV": -6.7, "upper_mark_eV": -1.2}}, "states_at_the_fermi_level_per_eV_per_atom": 0.4, "mean_states_per_eV_per_atom_in_ranges_from_the_fermi_level": {"−1.5 to 0 eV": 0.49, "−0.3 to 0 eV": 0.31, "0 to 0.3 eV": 0.56, "0 to 1.5 eV": 0.4}, "shares_at_the_fermi_level_percent": {"Rh 4d": 55, "Sn 5p": 15, "Bi 6p": 14, "B 2p": 5, "Sn 5s": 4, "Bi 6s": 3, "the rest": 5}, "states_at_the_fermi_level_per_eV_per_atom_of_its_element": {"Rh 4d": 0.48, "Sn 5s": 0.064, "Sn 5p": 0.25, "B 2p": 0.12, "Bi 6s": 0.078, "Bi 6p": 0.35}}, "structure": {"cell": {"a": 6.695, "c": 5.643}, "sites": [["Rh", "6i", 0.2469, 0, 0.2507], ["Sn", "3f", 0.5985, 0, 0], ["B", "1a", 0, 0, 0], ["B", "1b", 0, 0, 0.5], ["Bi", "2d", "1/3", "2/3", 0.5]], "relaxed_in": "r²SCAN", "starting_structure": "a calculated one, made by putting other elements into a structure from the Materials Project or the Crystallography Open Database and relaxing it with the learned potential PET-OMat"}, "ground_state": {"method": "r²SCAN", "program": "our DFT code", "energy_above_hull_meV_per_atom": 34, "magnetic_order": "none"}, "notes_on_the_results": {"notes": ["Part of Sn 5p lies far down, among the s bands, which pull its lower mark down to −8.6 eV, so that isn't given as a value.", "Energies are from the Fermi level, and states are counted down to −12 eV, or −17 for Sn 5s, Sn 5p, B 2p, Bi 6s and Bi 6p. A shell may have gaps between its marks, so its centre is a mean and needn't be a level. Weight in a distant band can pull a mark far out, and the centre too.", "Within 1.5 eV of the Fermi level the density of states, per eV and atom and averaged over about 0.1 eV, is highest (1.23) at −1.45 eV. Within 1.5 eV of the Fermi level it is lowest (0.28) at −0.40 eV."]}, "run_times": {"this_property": ["Our DFT code, r²SCAN single point with density of states (13 atoms, 252 k-points, 12×12×12 k-mesh for the density of states): 33 s on 16 vCPUs (AMD EPYC)."]}}